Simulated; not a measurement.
{"formula": "Pd3As2S8", "space_group": "P-3m1", "property": "electric field gradients and quadrupole couplings", "method": {"name": "r²SCAN+rVV10", "program": "dft", "known_error": "In our tests on 74 crystals, 83 quadrupole couplings of various elements lay typically 10% from the measured ones, and within 25% four times in five, though small ones can be far off."}, "notes": ["The gradients are for atoms at rest. Vzz is the tensor's principal value of largest size. A coupling is the size of eQVzz/h, for the isotope's tabulated quadrupole moment Q (Stone, IAEA, INDC(NDS)-0833, 2021). A site's number counts its element's sites in the structure's order.", "The remaining notes are on the crystal's structure and ground state.", "The gap in r²SCAN+rVV10 is typically 20 to 30% too narrow, by our tests."], "values": {"sites": {"Pd": {"Vzz_1e21_V_per_m2": null}, "As": {"Vzz_1e21_V_per_m2": -12.2, "asymmetry": 0.0, "Vzz_axis": "along c (towards a neighbouring S)", "isotope": "75As", "quadrupole_coupling_size_MHz": 92.0, "highest_NQR_line_MHz": 46.0}, "S1": {"Vzz_1e21_V_per_m2": 21.0, "asymmetry": 0.0, "isotope": "33S", "quadrupole_coupling_size_MHz": 35.2, "highest_NQR_line_MHz": 17.6}, "S2": {"Vzz_1e21_V_per_m2": 11.7, "asymmetry": 0.36, "isotope": "33S", "quadrupole_coupling_size_MHz": 19.7, "highest_NQR_line_MHz": 10.1}}}, "structure": {"cell": {"a": 6.901, "c": 7.436}, "sites": [["Pd", "3e", 0.5, 0, 0], ["As", "2d", "1/3", "2/3", 0.3429], ["S", "2d", "1/3", "2/3", 0.6177], ["S", "6i", 0.1751, 0.8249, 0.1769]], "relaxed_in": "r²SCAN+rVV10", "starting_structure": "a calculated one from the Open Quantum Materials Database"}, "ground_state": {"method": "r²SCAN+rVV10", "program": "dft", "energy_above_hull_meV_per_atom": 91, "magnetic_order": "none"}, "notes_on_the_results": {"notes": ["In 10²¹ V/m², Vzz comes out as −8.54 (asymmetry 0.05) at Pd. That isn't given as a value, since it's what is left of large parts that cancel, on which our codes have disagreed.", "By Löwdin's projections, As's p orbital along the axis of Vzz holds 0.90 electrons, and the two across it 0.89 each on average. These counts move charge from anions to cations, so they compare only between sites with like neighbours, and to about 0.03 electron. In our tests an imbalance of under 0.2 electron followed the gradient poorly."]}, "run_times": {"this_property": ["r²SCAN+rVV10 single point with electric field gradients (13 atoms, 144 k-points): 20 s on 4 vCPUs (AMD EPYC).", "r²SCAN+rVV10 single point (13 atoms, 144 k-points): 26 s on 4 vCPUs (AMD EPYC).", "Together these used 3.1 vCPU-minutes."]}}